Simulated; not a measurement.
{"formula": "Mn2InCr3Se8", "space_group": "R-3m", "property": "magnetocrystalline anisotropy and orbital moments", "method": {"name": "r²SCAN with spin–orbit coupling, in the projected form, by second variation, without the spins' canting", "program": "dft", "known_error": "On insulators with first-row d³ or high-spin d⁵ ions in our tests, it missed the measured anisotropy by up to 0.35 meV per magnetic atom. On eight of those in the DFT code, second variation missed by up to 0.13 meV, which was half of that crystal's measured value, and gave the wrong sign for one with a tiny anisotropy. r²SCAN has no unique form for spins that can tilt. On 60 random magnets with small cells, in the DFT code but with older PAW data and coarser k-meshes, the spin–orbit part in its multicollinear form, which we trust less, differed from the projected form's by a median of 21%, and had the other sign for 6."}, "notes": ["The anisotropy is for 0 K, and includes the dipolar energy. We haven't tested the orbital moments against measurements.", "An element's sites are numbered as they come in the structure.", "The remaining notes are on the crystal's structure and ground state.", "r²SCAN can choose the wrong magnetic order, or give one to a crystal that really has none."], "caution": "Some of these results are doubtful; see the notes after them.", "structure": {"cell": {"a": 7.613, "c": 18.903}, "sites": [["Mn", "6c", 0, 0, 0.3738], ["In", "3a", 0, 0, 0], ["Cr", "9d", 0.5, 0, 0.5], ["Se", "6c", 0, 0, 0.239], ["Se", "18h", 0.1578, 0.8422, 0.0922]], "relaxed_in": "r²SCAN", "starting_structure": "a calculated one, made by putting other elements into a structure from the Materials Project or the Crystallography Open Database and relaxing it with the learned potential PET-OMat"}, "values": {"anisotropy_constant_MJ_per_m3": 0.0024, "anisotropy_energy_meV_per_magnetic_atom": 0.0009, "easy_axis": "c", "direction_is_clear_of_the_known_error": false, "spin_magnetisation_T": 0.7, "orbital_moments_μB": {"spins along c": {"Mn": 0.012, "Cr": -0.003, "Se1": 0.007, "Se2": 0.003}, "spins along a": {"Mn": 0.012, "Cr": -0.003, "Se1": 0.005, "Se2": 0.003}}}, "ground_state": {"method": "r²SCAN", "program": "dft", "energy_above_hull_meV_per_atom": 19, "magnetic_order": "ferromagnetic"}, "notes_on_the_results": {"notes": ["Spin–orbit coupling is added to the collinear state by second variation. In r²SCAN the spin moments within atomic spheres are Mn 4.25, In 0.06, Cr 3.04, Se1 −0.10, Se2 −0.05 μB. The magnetic atoms are taken to be those of Mn and Cr. Without spin–orbit coupling, and on a rough k-mesh, the gap is about 0.5 eV.", "The easy axis comes out as c. Spins at right angles to it, along a, cost 0.0009 meV per magnetic atom more, so K = 0.0024 MJ/m³, to within about 0.0006 from the k-points and their smearing. K is less than semilocal functionals usually miss by in an insulator, so which direction is easier isn't settled.", "In meV per magnetic atom, the energy along a less that along c is made of +0.0071 from spin–orbit coupling in second variation and −0.0062 from the dipolar fields between the atoms (without a sample's shape). Half the change in each element's spin–orbit energy is Mn +0.0006, In +0.0049, Cr +0.0025, Se +0.0003. That splits what two elements cause together equally between them, and would add up to the first part if second order were exact.", "Orbital moments are means over a site's atoms, projected on orthogonalised (Löwdin) atomic orbitals, in second variation, and positive where parallel to the atom's spin.", "The anisotropy field 2|K|/M would be 0.0085 T and the hardness 0.08, but no field, magnetic hardness or energy product is given as a value, since K's sign isn't settled.", "The dipolar part is summed over the spin density of the run without spin–orbit coupling. It leaves out each atom's field on itself, taking an atom to be all the points that lie nearest to it. With touching spheres as the atoms, it would be −0.0059 meV per magnetic atom, in place of −0.0062.", "In its projected form, r²SCAN sees the spin density only along the direction that is being tested, so a tilt of the spins away from that direction has no exchange field. Symmetry lets the spins cant when they lie along some of these directions. The projected form leaves out the energy of that canting, which can exceed the whole anisotropy, and reverse its sign. Second variation in the multicollinear form, which includes canting but can also give an ion a false anisotropy, above all one of spin ½, would make the whole energy along a less that along c +0.0022 meV per magnetic atom, in place of +0.0009.", "The finest k-mesh has 512 points, with a smearing of 0.05 eV. The directions are compared by their free energies at that smearing. The PAW data and the cutoff, of 528 eV, are the defaults of the DFT code.", "The remaining notes are on the crystal's structure and ground state.", "The gap depends on the magnetic order: on the k-points of the final runs in r²SCAN, an order with opposed spins at +2.7 meV per Mn or Cr atom has a gap about 0.5 eV wider than the given order's.", "Without a U, the gap in r²SCAN of a compound with moments on an open d shell can be several times too narrow."]}, "run_times": {"this_property": ["r²SCAN single point (14 atoms, 4×4×4 k-mesh, spin-polarised): 47 s on 4 vCPUs (Intel Xeon).", "NumPy and SciPy, dipolar sum over the spin density: 20 s on 4 vCPUs (Intel Xeon).", "r²SCAN single point with force-theorem magnetic anisotropy, continued from the converged state, 2 runs (14 atoms, 4×4×4 k-mesh, 8×8×8 k-mesh for the non-self-consistent bands, spin-polarised): 5.8 to 8.4 min each on 4 vCPUs (Intel Xeon).", "Together these used 61 vCPU-minutes."]}}